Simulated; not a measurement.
{"formula": "BeTe", "space_group": "F-43m", "property": "a calculation that gave no result", "of": {"calculation": "a search for hops corrected by DFT", "settings": {"ion": "Te", "by": "interstitial", "charge": 0, "directions": 1}}, "method": {"name": "a search for hops corrected by DFT, for the crystal as relaxed in r²SCAN", "program": "UPET 0.3.1, and the DFT code"}, "notes": ["The remaining notes are on the crystal's structure and ground state.", "The gap in r²SCAN is typically 20 to 30% too narrow, by our tests.", "With spin–orbit coupling a gap in r²SCAN is usually too narrow, so it needn't be nearer the real one than the gap without."], "structure": {"cell": {"a": 5.658}, "sites": [["Be", "4a", 0, 0, 0], ["Te", "4c", 0.25, 0.25, 0.25]], "relaxed_in": "r²SCAN", "starting_structure": "a calculated one from the Materials Project"}, "ground_state": {"method": "r²SCAN", "program": "dft", "energy_above_hull_meV_per_atom": 0, "magnetic_order": "none"}, "notes_on_the_results": {"notes": ["No barrier is given for interstitial Te in a neutral cell, since what the learned potential takes for a saddle is, in DFT, lower than the place that it leads from, so the true saddle wasn't found. The search ran in the learned potential PET-MAD, in a supercell of 54 atoms that repeats every 12.0 Å, with the crystal's lattice held. The supercell is neutral, but its interstitial may pass charge to the crystal's bands, and a real one may be charged. As the potential relaxes it in this supercell, without DFT, the interstitial can rest in several forms. Form A is a pair of Te atoms 2.64 Å apart that share one Te site. Form B, which is 0.04 eV higher, is at (0.03, 0.23, 0.53), with 1 Be at 2.21 Å and 2 Te at 2.76 Å. In r²SCAN, form A is the lowest, and form B is 0.62 eV higher. Energies are counted from the interstitial's lowest form, and the potential's values, in the same supercell, are in brackets. Those, and the lengths of the hops, come from structures that the potential relaxed and DFT didn't. The interstitial's hop calculated in r²SCAN is one from form A to form B, of 1.35 Å, with its saddle at 0.07 eV (0.10). The potential's own energies, on structures that it relaxed and DFT didn't, give 0.10 eV in this supercell. Taken as they stand, DFT's give a path along ⟨110⟩ at 0.62 eV. That figure fails a check, so it may be far off, and doesn't count as a value. As the potential relaxes it, form B has equivalent places 0.5 Å apart, which the search counts as one. No saddle was sought for the step between them, so if the path needs that step, the barrier may be higher. For such a defect a potential can be much farther from DFT than for a simple ion in a salt. In the supercell the potential has 0.10 eV for the saddle that limits its own easiest path, and on the same structures, with no atom moved, a second potential, PET-OMat, has 0.00 eV."]}, "run_times": {"this_calculation": ["The learned potential PET-MAD, relaxations and nudged elastic bands for an interstitial's hops (55 atoms, at least 2 paths, minima and saddles relaxed again with 325 atoms): 2.1 min on 16 vCPUs (AMD EPYC).", "The learned potential PET-MAD, finite-difference Hessian to precondition DFT's steps, 3 runs (55 atoms): 31 to 32 s each on 4 vCPUs (Intel Xeon), summing to 94 s.", "r²SCAN single point, 6 runs (55 atoms, 1 k-point, spin-polarised): 20 to 22 s each on 4 vCPUs (AMD EPYC), summing to 2.1 min.", "Together these used 49 vCPU-minutes."]}}